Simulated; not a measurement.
{"formula": "Ca2Ti6O11N2", "space_group": "Cm", "property": "band gap", "method": {"name": "HSE06, without phonons or spin–orbit coupling, but for the values that name the coupling", "program": "dft", "known_error": "In our tests on 25 oxides of early transition metals to which it gave 2 to 4 eV, HSE06 missed the measured gap, mostly an edge of absorption, by 0.4 eV on average, and was usually too wide."}, "notes": ["Coordinates of k are in the reciprocal axes of the conventional cell."], "caution": "The crystal's structure or ground state is in some doubt; see the notes after the results.", "structure": {"cell": {"a": 14.866, "b": 3.724, "c": 9.449, "beta": 99.84}, "sites": [["Ca", "2a", 0, 0, 0], ["Ca", "2a", 0.0845, 0, 0.5439], ["Ti", "2a", 0.3082, 0, 0.0567], ["Ti", "2a", 0.3652, 0, 0.3818], ["Ti", "2a", 0.4203, 0, 0.7233], ["Ti", "2a", 0.6567, 0, 0.8847], ["Ti", "2a", 0.6896, 0, 0.2466], ["Ti", "2a", 0.7723, 0, 0.5852], ["O", "2a", 0.1827, 0, 0.925], ["O", "2a", 0.2325, 0, 0.242], ["O", "2a", 0.28, 0, 0.5523], ["O", "2a", 0.3824, 0, 0.9298], ["O", "2a", 0.4084, 0, 0.2163], ["O", "2a", 0.4658, 0, 0.5273], ["O", "2a", 0.5949, 0, 0.103], ["O", "2a", 0.6438, 0, 0.4112], ["O", "2a", 0.6786, 0, 0.6941], ["O", "2a", 0.7757, 0, 0.0641], ["O", "2a", 0.8292, 0, 0.3935], ["N", "2a", 0.5352, 0, 0.8248], ["N", "2a", 0.8809, 0, 0.714]], "relaxed_in": "r²SCAN", "starting_structure": "a calculated one from the Alexandria database"}, "values": {"band_gap_eV": 3.69, "gap_type": "indirect", "valence_top_at": "Γ", "conduction_bottom_at": "zone-boundary point k = (0, 0, 0.5)", "least_direct_gap_eV": 3.73, "least_direct_gap_at": "Γ", "band_gap_with_spin_orbit_eV": 3.69}, "ground_state": {"method": "r²SCAN", "program": "dft", "energy_above_hull_meV_per_atom": 82, "band_gap_eV": 2.69, "magnetic_order": "none"}, "notes_on_the_results": {"notes": ["Spin–orbit coupling doesn't change the gap in r²SCAN on this structure, and so is taken not to change HSE06's.", "The remaining notes are on the crystal's structure and ground state.", "Another structure of this formula, one from the Materials Project in space group Cm too but with its atoms arranged differently, lies 13 meV per atom below the crystal."]}, "run_times": {"this_property": ["HSE06 single point with band energies (21 atoms, 48 k-points, bands at 3 k-points): 45 s on 16 vCPUs (Intel Xeon).", "r²SCAN+SOC single point with band energies (21 atoms, 48 k-points, with a search for the band edges over many further k-points): 2.1 min on 16 vCPUs (Intel Xeon).", "Together these used 45 vCPU-minutes.", "Of these, the runs added for a study of the band edges with spin–orbit coupling (methods run: r²SCAN+SOC) used 33 vCPU-minutes.", "A calculation may also rest on runs that weren't added for it."]}}